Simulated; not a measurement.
{"step": "SiCl3N(C(CH3)(NCH3))(CH3)* → SiCl2N(C(CH3)(NCH3))(CH3)* + Cl*", "face": "ScSi(010)", "about": "Part of a network of reactions for the thermal atomic layer deposition of ScSi on itself. The slab was cut from the crystal at rev-vdW-DF2's lattice (a = 3.975, b = 9.870, c = 3.658 Å), and is 7.6 Å thick, with its lowest 50% of atoms held and Sc and Si outermost. In rev-vdW-DF2 it had the lowest surface energy of 26 endings of 9 low-index faces that aren't polar, each in its smallest cell, at chemical potentials midway between those of the film's equilibria with its two neighbouring solids. In rev-vdW-DF2's tests of this slab with Cl, CO and an adatom, a finer k-mesh than the energies' moved an energy of adsorption by up to 0.01 eV (0.6%), a wider cell (where the site was the same) by 0.007 eV (0.3%), and more held layers by 0.02 eV (1.1%), where the percentages are of those energies' mean size. Its low work function can bring the program's warning of density in the vacuum, but 7.5 Å more vacuum moved the energies of HN(CH₃)₂, CH₃ and Br by at most 0.001 eV (0.1% of their binding).", "method": "Plane-wave PAW DFT in our DFT code. rev-vdW-DF2 made the structures and vibrations, from starts that learned potentials proposed, and r²SCAN+rVV10, optB88-vdW and RPBE are single points on those structures. optB88-vdW is close kin to rev-vdW-DF2, so their agreement shows little, and RPBE has no dispersion, so it binds large fragments too weakly. A star marks what is adsorbed. Each fragment is alone in its cell on a clean face, where a film that grows is crowded and rough. Energies are electronic, with no zero-point energy unless they say so. The slab is Sc44Si44, with its lowest 44 atoms held, in a cell of 1.60 nm² by 27.5 Å, with a dipole correction. Its k-mesh is 2×2 shifted for structures and 2×2 shifted for energies, which are extrapolated from a Gaussian smearing of 0.2 eV. Each energy had a search for lower electronic states. rev-vdW-DF2's also tested for a magnet, and the other methods have spin only where it found one. Wavenumbers are with the slab held still, so by the reduced mass the stretch of a bond to one of its atoms is too low, by up to about half where that atom is much the lighter. Reactants and products are each at their lowest found, and apart, from runs that aren't among those timed here. For a metal complex that any cycle doses, a whole silane, H2, O2, O3 and N2O, that is only among the forms in which it lands from the gas. Free molecules and solids were relaxed in rev-vdW-DF2 too, in cells and meshes of their own, and each method has one cutoff for them and the slab. Atoms count as bonded within 1.22 times the sum of their covalent radii plus 0.1 Å, and hollows of different stacking aren't told apart.", "search": "The learned potential PET-MAD began 18 scans and 40 guesses with the bonds half made, and refined the lowest, which it also tried at 24 other places. Another learned potential climbed from 32 copies of the lowest tops. DFT tried 2 of the lowest paths, and a lower one may exist. Moves between sites and conformers are taken to be faster than the step. One calculator jumped between all these structures, which is the likely cause of any warning on its trajectory's energy.", "known_errors": ["Against 15 barriers of small molecules on Ru, Rh, Ir and NiAl, derived from measurements (three are those of functionals that match molecular beams, one of them RPBE), the mean absolute error was 0.41 eV (46% of the mean size) in rev-vdW-DF2, 0.50 (55%) in r²SCAN+rVV10, 0.35 (39%) in optB88-vdW and 0.16 (18%) in RPBE. On average rev-vdW-DF2 put the 7 from the gas 0.56 eV (77%) too low, the 5 splittings on the surface 0.29 eV (31%) too low and the 3 recombinations 0.28 eV (22%) too high. In rev-vdW-DF2, 29 differences between them of over 0.2 eV (0.87 on average) were 58% off, and 86% had the right sign. So rev-vdW-DF2 missed our pass mark (0.2 eV and 25%, with differences under 50% off and 85% right in sign). RPBE met it. Trends between faces are barely tested. No measured case had a halogen, a precursor or a large ligand, or was on Mo or a silicide.", "A random 162 steps were searched again on PET-MAD alone, about three times as hard and from another seed. In rev-vdW-DF2 its top was over 0.1 eV lower (about 14% of a typical barrier) in 24, and that much higher in 11. Only 10 of the lower ones were converged saddles that lead to the products, and those were at most 0.5 eV lower.", "As a test of the program alone, VASP made r²SCAN+rVV10 single points on the same structures for 1099 steps of smaller fragments without spin. Its barriers differed from our DFT code's by a mean 0.004 eV (0.6% of their mean size), and by at most 0.03."], "outcome": "On the lowest proposed path DFT found no saddle, and its start relaxed straight to the products. The top is no stationary point: DFT relaxed it with its reacting coordinates held where PET-MAD's path was highest, and with springs on any other bond within the adsorbate that was about to part. Its distances from the slab were held too, as a first relaxation slid away from that point or was otherwise unsound.", "top_above_the_free_molecule_eV": {"r²SCAN+rVV10": -1.81, "optB88-vdW": -2.16, "RPBE": -0.38, "signs": "agree"}, "rates": {"about": "By transition-state theory, at kT/h over the highest in free energy of the top and the two sides, with no tunnelling, diffusion or count of equivalent paths. Where two fragments meet, a constant is per site, and is to be multiplied by both coverages. The adsorbate's atoms vibrate harmonically on a rigid slab, with imaginary modes and those under 50 cm⁻¹ raised to that, which understates the entropy of what is loosely bound.", "°C": [200, 300, 400], "backward": {"rev-vdW-DF2_zero_point_change_to_the_top_eV": -0.03, "rev-vdW-DF2_prefactor_over_the_top_at_300_°C_per_s": "1.3e+13", "log10_rate_constant_per_s": {"rev-vdW-DF2": [-14.0, -9.3, -5.9], "r²SCAN+rVV10": [-15.4, -10.4, -6.9], "optB88-vdW": [-14.0, -9.2, -5.9], "RPBE": [-12.1, -7.7, -4.6], "range": [3.3, 2.7, 2.3], "range_without_RPBE": [1.4, 1.2, 1.0]}}}, "in_rev-vdW-DF2": {"apart": {"SiCl2N(C(CH3)(NCH3))(CH3)*": "N to 1 Sc (×2); Si to 1 Sc and 1 Si; Cl to 1 Sc", "Cl*": "Cl to 2 Sc"}, "along_the_path": {"top": {"eV_against_the_top_on_the_structures_mesh": 0.0, "parting_Si16–Cl17_Å": 2.61, "bonded": "N to 1 Sc; C to 1 Sc; Cl to 1 Sc (×2)"}, "after": {"eV_against_the_top_on_the_structures_mesh": -2.03, "parting_Si16–Cl17_Å": 3.57, "bonded": "N to 1 Sc; C to 1 Sc; H to 1 Sc; Si to 1 Sc; Cl to 2 Sc; Cl to 1 Sc"}}, "at_the_top": {"bonds_to_the_slab_Å": {"N5–Sc(s)": [2.27], "C12–Sc(s)": [2.81], "Cl17–Sc(s)": [2.64], "Cl19–Sc(s)": [2.65]}, "own_bonds_Å": {"C1–N5": 1.46, "N5–C6": 1.32, "C6–C7": 1.51, "C6–N11": 1.38, "N11–C12": 1.45, "N11–Si16": 1.84, "Si16–Cl17": 2.61, "Si16–Cl18": 2.11, "Si16–Cl19": 2.18}, "bader_charge_e": -1.44, "bader_charges_e": {"C1": 0.28, "N5": -1.19, "C6": 0.97, "C7": 0.01, "N11": -1.4, "C12": 0.3, "Si16": 1.8, "Cl17": -0.73, "Cl18": -0.75, "Cl19": -0.8}, "work_function_eV": {"clean": 2.94, "with_it": 3.69}, "d_band_centre_of_the_bonded_atoms_when_clean_eV": 1.38, "largest_move_of_a_slab_atom_Å": 0.23, "wavenumbers_cm-1": "107i 76i 45i 13 37 51 66 80 90 107 134 147 166 167 174 185 195 228 253 292 328 353 398 437 464 487 567 642 798 950 998 1044 1048 1063 1079 1137 1199 1311 1341 1360 1381 1414 1418 1419 1433 1442 1472 1489 2753 2844 2855 2904 2925 2926 2939 2980 3075", "structure_Å": "C1 0.00 0.00 2.83; H2 0.09 0.63 1.92; H3 -0.56 0.61 3.56; H4 1.01 -0.18 3.23; N5 -0.69 -1.25 2.50; C6 -0.81 -2.11 3.50; C7 -0.23 -1.85 4.87; H8 -0.62 -0.89 5.26; H9 0.87 -1.76 4.84; H10 -0.50 -2.65 5.56; N11 -1.46 -3.31 3.32; C12 -2.79 -3.34 2.74; H13 -2.94 -2.43 2.11; H14 -3.56 -3.31 3.53; H15 -2.93 -4.28 2.17; Si16 -0.42 -4.84 3.29; Cl17 -1.88 -6.91 2.71; Cl18 0.00 -5.35 5.29; Cl19 1.53 -4.01 2.75; Sc(s) -0.74 -1.13 0.23; Sc(s) -3.66 -3.27 0.07; Sc(s) -1.43 -6.55 0.13; Sc(s) 1.65 -4.31 0.11"}}, "notes": ["SiCl3N(C(CH3)(NCH3))(CH3)* has no energy, as it relaxed to SiCl2N(C(CH3)(NCH3))(CH3)* + Cl*.", "Whatever has over nine atoms other than H is in a wider cell than the rest. Each energy is taken against its own cell's clean slab."], "run_times": ["a search for a fragment's poses with the learned potential PET-MAD (107 atoms): 1,600 s on 16 vCPUs (Intel Xeon).", "a search for a step's saddles with the learned potential PET-MAD (107 atoms): 1,547 s on 16 vCPUs (AMD EPYC).", "rev-vdW-DF2 search for a saddle and its ends in our DFT code, with the learned potential PET-MAD choosing the steps, 3 runs (107 atoms): 613 to 4,307 s each on 16 vCPUs (AMD EPYC, Intel Xeon).", "rev-vdW-DF2 relaxation of a slab in our DFT code (88 atoms): 95 s on 16 vCPUs (Intel Xeon).", "rev-vdW-DF2 single point on a slab in our DFT code, with a search for lower electronic states, 3 runs (88 to 107 atoms): 34 to 334 s each on 16 vCPUs (AMD EPYC).", "r²SCAN+rVV10 single point on a slab in our DFT code, with a search for lower electronic states, 2 runs (88 to 107 atoms): 121 to 173 s each on 16 vCPUs (AMD EPYC, Intel Xeon).", "optB88-vdW single point on a slab in our DFT code, with a search for lower electronic states, 2 runs (88 to 107 atoms): 49 to 68 s each on 16 vCPUs (AMD EPYC, Intel Xeon).", "RPBE single point on a slab in our DFT code, with a search for lower electronic states, 2 runs (88 to 107 atoms): 47 to 48 s each on 16 vCPUs (Intel Xeon).", "searches for saddles and their ends with a learned potential, and not DFT (107 atoms): 25 s on one shared H100.", "rev-vdW-DF2 relaxation of a held top in our DFT code, with the learned potential PET-MAD choosing the steps, 2 runs (107 atoms): 249 to 348 s each on 16 vCPUs (Intel Xeon).", "rev-vdW-DF2 force constants of an adsorbate by finite differences in our DFT code, 4 runs (107 atoms): 724 to 2,299 s each on 16 vCPUs (Intel Xeon)."]}